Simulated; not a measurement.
{"formula": "ZrInAl2", "space_group": "P4/mmm", "property": "optical response and colour of a metal", "method": {"name": "r²SCAN", "program": "dft", "known_error": "In our tests on 21 metals, its reflectance near 633 nm missed the measured one by 4 percentage points in the median, but by 19 to 28 in copper, TiN and AuAl₂, and in an earlier test by 38 in VN."}, "notes": ["The spectrum is that of independent particles, without local fields or spin–orbit coupling. The free electrons' damping isn't calculated, but taken as 0.1 eV. The transitions between bands are smeared by 0.1 eV, and their lifetimes, which would smooth peaks and dips, are left out.", "A reflectance is a flat surface's at normal incidence, and the colour is that of its mirror reflection in daylight. They and ε are means over polarisations. The film is free-standing and has that mean ε, and the sunlight is AM1.5G. The sphere is far smaller than the wavelength, and a value for a range is a mean over photon energy. The dip is the lowest clear local minimum from 390 to 750 nm, and its place is only rough.", "The lowest plasmon is taken as the first energy at which ε₁ rises through zero with an ε₂ under 2, or under 5 if that zero is sharp. The strongest peak of energy loss can lie far higher. Over 8 eV ε₁ often grazes zero, so the plasmon can be many eV wide, and another zero could have counted. Its energy hasn't been tested against measurement."], "structure": {"cell": {"a": 4.265, "c": 4.122}, "sites": [["Zr", "1a", 0, 0, 0], ["In", "1c", 0.5, 0.5, 0], ["Al", "2e", 0, 0.5, 0.5]], "relaxed_in": "r²SCAN", "starting_structure": "a calculated one from the Alexandria database"}, "values": {"unscreened_plasma_energy_of_free_electrons_eV": 6.46, "least_unscreened_plasma_energy_over_polarisations_eV": 6.39, "polarisation_of_plasmon_and_onset": "none, as they are those of the mean ε", "lowest_plasmon_eV": 14.67, "interband_onset_eV": null, "reflectance_percent": {"450 nm": 52, "550 nm": 48, "633 nm": 44, "650 nm": 46}, "permittivity_at_633_nm": {"ε1": 2.0, "ε2": 13}, "dip_in_reflectance": {"wavelength_nm": 610, "reflectance_percent": 44}, "interband_ε2": {"0.5 eV": 41, "0.75 eV": 31, "1 eV": 22, "1.25 eV": 16, "1.5 eV": 14, "2 eV": 13, "3 eV": 18, "5 eV": 14}, "colour_CIELAB": {"L*": 74, "a*": -2, "b*": -5, "C*": 5}, "sunlight_absorbed_by_an_opaque_piece_percent": 39, "daylight_through_a_10_nm_film_percent": 26, "width_of_hyperbolic_range_eV": 0.0, "absorption_of_a_small_sphere_in_water_um2_per_um3": {"400 to 700 nm": 14, "700 to 1350 nm": 6.8}, "mean_interband_ε2_from_800_to_2500_nm": 23}, "ground_state": {"method": "r²SCAN", "program": "dft", "energy_above_hull_meV_per_atom": 103, "magnetic_order": "none"}, "notes_on_the_results": {"notes": ["The free electrons' plasma energy is 6.46 eV (6.4 across c and 6.6 along c). The mean ε₁ first rises through zero at 1.87 eV, but with an ε₂ of 13 that is too damped to count as a plasmon. The lowest zero that is sharp, or has little loss, is the plasmon at 14.67 eV.", "Up to 8 eV, the mean ε₂ of the transitions between bands has a local peak of 20 at 2.6 eV. It is already over 1 at 0.3 eV, the lowest energy that is looked at, so no onset is given. A clear window, in which it stays under 1 just above the plasmon, is looked for only where the plasmon lies under 5 eV.", "At 633 nm, depending on the polarisation, it reflects 45% across c and 42% along c, a contrast of 4 points by the unrounded values.", "Between 0.5 and 5 eV, a small sphere of it in water absorbs with its most prominent peak at 1.88 eV, where its cross-section for each volume is 14 μm² per μm³ and ε is −1.6 + 11i for the polarisation that absorbs most. By 5 eV that cross-section has risen further, to 36. The sphere's plasmon needs ε₁ near −3.5 and a small ε₂.", "From 3.33 eV to 4.51 eV, ε₁ is negative for one polarisation and positive for another, and that is the widest of several such stretches. But to count as hyperbolic it has to be larger in size than ε₂ in both, and no such range is 0.05 eV wide. Within that stretch it comes nearest at 3.65 eV, where ε is −1.8 + 14i across c and 1.8 + 13i along c."]}, "run_times": {"this_property": ["r²SCAN single point with independent-particle optics (4 atoms, 768 k-points, 384-point k-mesh for the optics, 45 bands, k·p interpolation between the k-points): 36 s on 4 vCPUs (Intel Xeon)."]}}